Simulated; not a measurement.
{"formula": "Ba3SrTi4O12", "space_group": "I4mm", "property": "orbital make-up of the electronic states", "method": {"name": "r²SCAN, with Löwdin's projections of the states", "program": "our DFT code", "known_error": "In our tests on 61 crystals, our DFT code and VASP agreed within 0.05 eV on a centre and 1 point on a share nine times in ten, but another choice of orbitals often changes a share by 10 to 60% of itself, and typically moves a centre by 0.1 eV, or by 0.3 for an early metal's d and 0.7 for a metal's p."}, "notes": ["Our DFT code projects the states on free atoms' orbitals, made orthogonal by Löwdin's method, and our own script averages over energy, so counts and shares are approximate.", "A shell's centre is the mean energy of the middle 80% of its filled states, over all its element's atoms, and its marks are the means around their 10% and 90% points. Its count includes its share of the bonds, so a formally empty shell has one too.", "What a shell has below the lowest energy that is counted, as in the 2s bands of N, O and F, is left out, so its count can be short.", "Energies are from the valence-band top, and states are counted down to −12 eV, or −17 for Ba 5p. A shell may have gaps between its marks, so its centre is a mean and needn't be a level. Weight in a distant band can pull a mark far out, and the centre too.", "The shares of the highest filled and the lowest empty state are means over any states that are degenerate with them. Those within 0.3 eV can differ, since a flatter band nearby can outweigh that state.", "The rest of the states lies in shells that aren't named, such as most elements' outer s, or in no orbital, as between the atoms. Most metals' empty p shells aren't projected on, so their neighbours' counts and shares take in part of that weight.", "The empty d shells of Ba and Sr are projected on for the shares, and not for the counts.", "The d shells of Ba and Sr are wide enough to take in part of the neighbours' states, so their weight in the filled states can be too high.", "These states are calculated without spin–orbit coupling, which would split Ba 5p.", "The remaining notes are on the crystal's structure and ground state.", "The gap in r²SCAN is typically 20 to 30% too narrow, by our tests."], "structure": {"cell": {"a": 7.912, "c": 8.123}, "sites": [["Ba", "2a", 0, 0, 0], ["Ba", "4b", 0, 0.5, 0.0006], ["Sr", "2a", 0, 0, 0.5089], ["Ti", "8c", 0.2492, 0.2492, 0.2591], ["O", "8c", 0.2466, 0.2466, 0.4848], ["O", "8d", 0.2476, 0, 0.7399], ["O", "8d", 0.2492, 0, 0.2408]], "relaxed_in": "r²SCAN", "starting_structure": "an ordered model of a disordered alloy, made by putting other elements into a structure from the Materials Project or the Crystallography Open Database and relaxing it with the learned potential PET-OMat"}, "values": {"filled_shells": {"Ba 5p": {"electrons_per_atom": 5.9, "centre_eV": -10.21, "lower_mark_eV": -10.5, "upper_mark_eV": -8.2}, "Ti 3d": {"electrons_per_atom": 2.0, "centre_eV": -3.13, "lower_mark_eV": -4.1, "upper_mark_eV": -1.7}, "O 2p": {"electrons_per_atom": 5.1, "centre_eV": -2.2, "lower_mark_eV": -3.9, "upper_mark_eV": -0.7}}, "shares_within_0.3_eV_of_the_valence_band_top_percent": {"O 2p": 97, "Ba 5d": 1, "the rest": 1}, "shares_within_0.3_eV_of_the_conduction_band_bottom_percent": {"Ti 3d": 94, "O 2p": 3, "Ba 5d": 2}, "shares_of_the_highest_filled_state_percent": {"O 2p": 99, "the rest": 1}, "shares_of_the_lowest_empty_state_percent": {"Ti 3d": 96, "Ba 5d": 3, "Sr 4d": 1}}, "ground_state": {"method": "r²SCAN", "program": "our DFT code", "energy_above_hull_meV_per_atom": 6, "magnetic_order": "none"}, "notes_on_the_results": {"notes": ["The highest energy at which Ba 5p holds most of the states is −9.80 eV, and the next band begins 5.20 eV above that."]}, "run_times": {"this_property": ["Our DFT code, r²SCAN single point with density of states, 2 runs (20 atoms, 5×5×5 k-mesh, 10×10×10 k-mesh for the density of states): 40 to 42 s each on 16 vCPUs (AMD EPYC).", "Of these, the runs added for the analysis of the shells (methods run: r²SCAN) used 11 vCPU-minutes.", "Of these, the runs added for the analysis of the band edges (methods run: r²SCAN) used 11 vCPU-minutes.", "A calculation may also rest on runs that weren't added for it."]}}